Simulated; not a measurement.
{"formula": "NaRuO4", "space_group": "I4_1/a", "property": "magnetic ordering temperature, exchange couplings and magnons", "method": {"name": "r²SCAN linear response, with a classical Monte Carlo", "program": "The DFT code and UppASD 6.0.2", "known_error": "On insulators it came within a fifth of the measured ordering temperature for 10 of 16 in our first test, but within a quarter for only 3 of 11 in a second, where it gave 0.5 to 5 times the measured one."}, "notes": ["These values belong to the calculated collinear order, which may well not be the real one, and another order would have others.", "The spins are turned slightly, with all the electrons free to relax, and the energy is mapped on E = −Σ J e·e over pairs of unit vectors, so a positive J favours parallel spins.", "The magnons are from linear spin-wave theory without anisotropy.", "The response is on a k-mesh of 189 points, with 132 empty bands and a smearing of 0.05 eV.", "The Curie–Weiss temperature is much rougher than an ordering temperature, and can have the wrong sign where couplings compete.", "A coupling's neighbours are the number of such pairs that an atom of its first site has, on average.", "With the same couplings, quantum spins S would have mean-field and Curie–Weiss temperatures (S + 1)/S times as large as these classical ones.", "The remaining notes are on the crystal's structure and ground state.", "r²SCAN can choose the wrong magnetic order, or give one to a crystal that really has none."], "caution": "Some of these results are doubtful; see the notes after them.", "values": {"neel_temperature_K": 54, "mean_field_temperature_K": 87, "curie_weiss_temperature_K": -88, "model_keeps_the_order": true, "magnon_bandwidth_meV": 64, "fastest_magnon_speed_km_per_s": 28, "slowest_magnon_speed_km_per_s": 14, "mean_spins_with_what_they_induce_μB": {"Ru": 0.81}, "chief_couplings": [{"pair": "Ru–Ru", "distance_Å": 3.94, "neighbours": 4, "spins": "opposed", "J_meV": -5.71}, {"pair": "Ru–Ru", "distance_Å": 5.22, "neighbours": 4, "spins": "parallel", "J_meV": -0.52}, {"pair": "Ru–Ru", "distance_Å": 6.97, "neighbours": 8, "spins": "parallel", "J_meV": 0.2}]}, "structure": {"origin_choice": 2, "cell": {"a": 5.221, "c": 11.826}, "sites": [["Na", "4a", 0, 0.25, 0.125], ["Ru", "4b", 0, 0.25, 0.625], ["O", "16f", 0.1442, 0.0099, 0.7027]], "relaxed_in": "r²SCAN", "starting_structure": "a calculated one from the Alexandria database"}, "ground_state": {"method": "r²SCAN", "program": "dft", "energy_above_hull_meV_per_atom": 11, "magnetic_order": "antiferromagnetic"}, "notes_on_the_results": {"notes": ["In this calculation it has a gap of only 0.09 eV. That is judged on a k-mesh, between whose points so narrow a gap may close.", "All of one atom's couplings add up to: Ru +22.5 meV. In such a sum each counts as positive where it favours this order. The model fades them out between 7 and 14 Å, and each sum is of the faded ones, though the chief couplings are given whole. In the model, parallel spins lie 23 meV per spin above this order, with the structure held.", "In the model this order is stable against every small turn, so no spiral, canting or other order lies lower.", "In our tests this response put near neighbours' couplings up to about 4 meV too far in favour of the order that it started from. With couplings as weak as these, that can decide whether the order is stable, and raise its temperature and its magnons' energies and speeds.", "The remaining notes are on the crystal's structure and ground state.", "Without a U, the gap in r²SCAN of a compound with moments on an open d shell can be several times too narrow.", "The ground state leaves out spin–orbit coupling, which is strong on Ru, and can change or remove the moments, and with them the order and any gap."]}, "run_times": {"this_property": ["r²SCAN single point (12 atoms, 96 k-points, spin-polarised, light settings): 26 s on 4 vCPUs (Intel Xeon).", "r²SCAN single point with exchange couplings (12 atoms, 189 k-points, spin-polarised): 7.8 min on 16 vCPUs (Intel Xeon).", "UppASD, classical Heisenberg Monte Carlo temperature scan with the model's ground state and spin waves (2 spins and 146 couplings per cell, supercells of some thousands of spins): 24 s on 16 vCPUs (AMD EPYC).", "Together these used 2.2 vCPU-hours."]}}